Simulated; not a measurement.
{"subject": "A step of wet etching: the Si–O bond of Si(CH₃)₃–OSi(OH)₃, attacked in water by H₃O⁺ (hydrolysis), with 3 further water molecules", "context": "The cluster is a free molecule that stands for one site of a silylated oxide or low-k film, with no lattice to hold it. The etchant is met in acid baths. Clusters and etchants are crossed systematically, so this needn't be a workable etch, and one step's rate isn't a film's etch rate.", "cluster_smiles": "C[Si:1](C)(C)[O:2][Si](O)(O)O", "etchant_smiles": "[OH3+:3]", "numbered_atoms": "1 is the centre, 2 leaves it, and 3 or an atom like it attacks. Protons on N, O, S and halogens are free to move, so the names are of the starting forms.", "total_charge": 1, "method": {"search": "A learned potential (OrbMol-v2), with a correction for the solvent that we fitted to DFT, searched at random for the complexes, intermediates and saddles, with protons passing directly or by way of the other molecules. It kept only paths on which the named etchant breaks the named bond, though a water may bind the centre too, and which leave the cluster's other bonds whole. So an attack by another of the molecules, on another bond or on a capping group may be faster. Most of that search ran on a quicker network that we taught to copy the potential, which then refined the lowest. All structures are closed shells, so no path by way of radicals, or of the solid's own electrons and holes, was searched.", "structures_and_vibrations": "B3LYP-D4 in PySCF, in a C-PCM continuum of water with SMD's radii (but at least 2 Å for metals), then converged the lowest candidates, followed each saddle downhill to both its ends by relaxations in short steps, and gave the vibrations, by differences of its forces. Its basis is def2-SVP on H to F, and def2-TZVP on heavier atoms without the main groups' f functions, with diffuse functions on N, chalcogens and halogens. Every structure, vibration and energy here is from DFT or beyond. ", "energies": "Final energies are single points by PySCF, in the def2-TZVPD basis with density fitting, in SMD's continuum of water at 25 °C, with SMD18's radii for Br and I and at least 2 Å for each metal. Elements past Kr have def2's scalar-relativistic core potentials, and there is no other relativity, no spin–orbit coupling and no counterpoise correction. The second continuum is C-PCM, with 1.2 times the van der Waals radii (1.32 Å for H, and at least 2.4 Å for metals) and no surface tensions. The values in a vacuum are on the same structures. There most ions with two or more negative charges don't bind their last electrons, which only the basis holds in. CCSD(T) is a composite estimate of its basis limit in a vacuum, with ωB97M-V's solvation energy added: Hartree–Fock in quadruple zeta, MP2's correlation extrapolated from triple and quadruple zeta (both by PySCF), and Psi4's DLPNO-CCSD(T) less its local MP2 in triple zeta, with its normal cut-offs, but for a tight one on pairs and looser ones on triples. The bases are jun-cc-pV(n+d)Z for H, B to F and Al to Cl, cc-pwCVnZ for the d block, and aug-cc-pwCVnZ less its highest diffuse shell for the heavier p block, with core potentials from Cu on. The d block's outer cores and the heavier p block's d shells are correlated, and other cores are frozen. On 14 small reactions of ours, the local approximation was 0.014 eV (0.6% of their mean size) from canonical CCSD(T) on average, and at most 0.04 eV (3%), and bound every complex a little too weakly.", "charges_and_bond_orders": "Charges, Wiberg's bond orders (both in intrinsic atomic orbitals) and frontier levels are ωB97M-V's in SMD. Atoms are numbered by their lines in that point's own structure, and angles are in degrees.", "free_energies": "A free energy adds to each method's energy the zero-point and thermal terms of a rigid rotor and harmonic oscillator, with Grimme's free-rotor entropy for soft modes, at 1 mol/L. Each state is the lowest arrangement that was found for it, with no symmetry number or entropy of conformers, so values are for one bond. Changes of conformer and of hydrogen bonds, the moves of protons away from an intermediate's centre or within the reactants' and products' complexes, and a metal's uptake of water are all taken to be fast.", "barriers_and_rates": "The barrier is the largest rise in free energy along the path, from the separate reactants, their complex, or any intermediate that is reached before that rise's top. B3LYP-D4, with estimated thermal terms, judges which minima off the path are so reached. But where such a minimum seemed deep enough to raise the barrier, and its way in lay within about 30 kJ/mol of that top, ωB97M-V at 25 °C settles it for all methods. Every method's barrier is along the path that is lowest by ωB97M-V, which needn't be its own lowest. Rates are Eyring's, with no tunnelling or recrossing. The continuum is that of pure water at 25 °C at every temperature, which is a rough stand-in for a hot or concentrated bath, and its own entropy is counted in the energy. Bringing molecules together costs a gas's entropy here, so a barrier from the separate reactants probably grows too fast with temperature, by roughly 15 kJ/mol in 100 K, and these rates give no reliable activation energy."}, "known_errors": "These calculations missed their check against measurements, in every method. On 31 measured rates of molecules in water, ωB97M-V's barriers are 13 kJ/mol (17%) off on average, which is over a hundredfold in rate. It orders 49 of 53 clearly different pairs of molecules' rates rightly, but its differences are about as far off as the measured ones are large. Against 19 etch rates of Si, Ge and their compounds, each taken as one site's barrier, it's 27 kJ/mol (30%) off, and orders only 16 of 21 clear pairs rightly, so it doesn't predict selectivities. Its 22 activation energies are 30 kJ/mol (51%) too low on average. No molecule tested an oxidation, fluoride's attack on Si, or any bond of Si or Ge but Si–O, and nothing tested HfO₂, ZrO₂, a low-k film or any III–V compound but AlN. For Si–O bonds, ωB97M-V's barriers are 13 kJ/mol (19%) too high on average for four methylsiloxanes with H₃O⁺ and OH⁻, but 30 (30%) too low against six etch rates of silica. H₃O⁺ has to stay beside the bond, and one of its own few waters attacks, so its barrier is probably higher than in a bath. Water's own path also runs in such a bath, so a barrier above water's doesn't mean that this etchant slows the step. In our own tests, three new searches in place of the one, with an earlier and less thorough way of following them up, moved 102 barriers by 4 kJ/mol (6%) on average, 13 of them by over 10, and by at most 26. Converging and vibrating the structures again in a triple-zeta basis on every atom moved 21 smaller cases' barriers by 1.2 kJ/mol (1.4%) on average, and by at most 4. The forces leave out the grid's response. Adding it, on a finer grid, moved 34 structures' free energies by 0.3 kJ/mol on average (0.4% of a typical barrier), and by at most 3.", "separate_reactants": {"about": "The zero of every level is the cluster alone at 1 mol/L, and the etchant together with its waters at 1 mol/L, each in the continuum.", "cluster": {"centre": "Si2", "centre's_charge": 1.6, "centre's_neighbours": [{"atoms": "Si2–O5", "group": "O(Si), which leaves", "length_ang": 1.676, "bond_order": 0.69, "charge": -1.01, "hydrogen_bonds_accepted": 0}, {"atoms": "Si2–C1", "group": "CH₃", "length_ang": 1.861, "bond_order": 0.84, "charge": -0.91, "angle_from_the_leaving_atom": 106}, {"atoms": "Si2–C3", "group": "CH₃", "length_ang": 1.864, "bond_order": 0.83, "charge": -0.92, "angle_from_the_leaving_atom": 108}, {"atoms": "Si2–C4", "group": "CH₃", "length_ang": 1.864, "bond_order": 0.83, "charge": -0.92, "angle_from_the_leaving_atom": 108}], "highest_filled_eV": -10.325, "lowest_empty_eV": 0.655, "imaginary_modes_counted_as_real_per_cm": ["32i"]}, "etchant_with_its_waters": {"molecules": "H₃O⁺ + 3 H₂O", "highest_filled_eV": -12.24, "imaginary_modes_counted_as_real_per_cm": ["30i"]}}, "mechanism": "direct: no adduct of the new group was found to lie on the path", "lowest_path_found": [{"point": "the reactants' complex", "molecules": "Si₂C₃H₁₂O₄ + H₃O⁺ + 3 H₂O", "energy_without_thermal_terms_by_ωB97M-V_kJ_per_mol": -48.2, "centre": "Si2", "centre's_charge": 1.58, "centre's_neighbours": [{"atoms": "Si2–O5", "group": "O(Si), which leaves", "length_ang": 1.695, "bond_order": 0.66, "charge": -0.99, "hydrogen_bonds_accepted": 1}, {"atoms": "Si2–C1", "group": "CH₃", "length_ang": 1.862, "bond_order": 0.84, "charge": -0.91, "angle_from_the_leaving_atom": 108}, {"atoms": "Si2–C3", "group": "CH₃", "length_ang": 1.861, "bond_order": 0.84, "charge": -0.91, "angle_from_the_leaving_atom": 107}, {"atoms": "Si2–C4", "group": "CH₃", "length_ang": 1.86, "bond_order": 0.85, "charge": -0.9, "angle_from_the_leaving_atom": 106}], "imaginary_modes_counted_as_real_per_cm": ["21i"]}, {"point": "saddle 1", "what": "Between the two ends of its descents, Si2–O12 forms, Si2–O5 breaks and H26 moves from O10 to O5.", "unstable_mode_per_cm": "86i", "that_mode_mostly_changes": ["Si2–O12"], "free_energy_at_25_C_kJ_per_mol": {"ωB97M-V": 93.3, "PBE0-D3(BJ)": 99.1, "r²SCAN-D4": 97.8, "LC-ωPBE-D3(BJ)": 99.1, "CCSD(T)": 100.8, "ωB97M-V in C-PCM": 93.0}, "energy_without_thermal_terms_by_ωB97M-V_kJ_per_mol": 30.1, "centre": "Si2", "centre's_charge": 1.51, "centre's_neighbours": [{"atoms": "Si2–O5", "group": "OH(Si), which leaves", "length_ang": 1.891, "bond_order": 0.43, "charge": -0.85, "hydrogen_bonds_accepted": 0}, {"atoms": "Si2–C1", "group": "CH₃", "length_ang": 1.867, "bond_order": 0.87, "charge": -0.88, "angle_from_the_leaving_atom": 97}, {"atoms": "Si2–C3", "group": "CH₃", "length_ang": 1.862, "bond_order": 0.88, "charge": -0.89, "angle_from_the_leaving_atom": 94}, {"atoms": "Si2–C4", "group": "CH₃", "length_ang": 1.867, "bond_order": 0.87, "charge": -0.88, "angle_from_the_leaving_atom": 98}, {"atoms": "Si2–O12", "group": "OH₂", "length_ang": 2.371, "bond_order": 0.18, "charge": -0.75, "hydrogen_bonds_accepted": 0, "angle_from_the_leaving_atom": 178}], "other_changing_bonds": [{"atoms": "O5–H26", "length_ang": 1.065, "bond_order": 0.58}, {"atoms": "O10–H26", "length_ang": 1.432, "bond_order": 0.24}]}, {"point": "the products' complex", "molecules": "SiC₃H₁₀O + SiH₄O₄ + H₃O⁺ + 2 H₂O", "energy_without_thermal_terms_by_ωB97M-V_kJ_per_mol": -26.4, "centre": "Si2", "centre's_charge": 1.59, "centre's_neighbours": [{"atoms": "Si2–O5", "group": "OH(Si), which leaves", "length_ang": 4.345, "bond_order": 0, "charge": -0.88, "hydrogen_bonds_accepted": 1}, {"atoms": "Si2–C1", "group": "CH₃", "length_ang": 1.86, "bond_order": 0.85, "charge": -0.91}, {"atoms": "Si2–C3", "group": "CH₃", "length_ang": 1.863, "bond_order": 0.83, "charge": -0.91}, {"atoms": "Si2–C4", "group": "CH₃", "length_ang": 1.865, "bond_order": 0.83, "charge": -0.92}, {"atoms": "Si2–O13", "group": "OH", "length_ang": 1.696, "bond_order": 0.69, "charge": -0.85, "hydrogen_bonds_accepted": 1}]}], "barrier": {"range_over_the_methods_kJ_per_mol": 7.8, "that_range_as_percent_of_ωB97M-V's_barrier": 8, "by_ωB97M-V_it_runs": "from the separate reactants to saddle 1", "its_parts_by_ωB97M-V_kJ_per_mol": {"energy_in_a_vacuum": -25.9, "the_continuum": 56.0, "zero_point_energy": 8.5, "thermal_enthalpy": -1.2, "minus_T_times_entropy": 56.0}}, "rates": [{"celsius": 25, "barrier_by_ωB97M-V_kJ_per_mol": 93.3, "log10_of_the_rate_per_second_with_1_mol_per_L_of_etchant": {"ωB97M-V": -3.6, "PBE0-D3(BJ)": -4.6, "r²SCAN-D4": -4.3, "LC-ωPBE-D3(BJ)": -4.6, "CCSD(T)": -4.9, "ωB97M-V in C-PCM": -3.5}, "log10_of_the_dilute_rate_constant_from_the_separate_reactants_by_ωB97M-V_L_per_mol_s": -3.6}, {"celsius": 80, "barrier_by_ωB97M-V_kJ_per_mol": 103.6, "log10_of_the_rate_per_second_with_1_mol_per_L_of_etchant": {"ωB97M-V": -2.5, "PBE0-D3(BJ)": -3.3, "r²SCAN-D4": -3.1, "LC-ωPBE-D3(BJ)": -3.3, "CCSD(T)": -3.6, "ωB97M-V in C-PCM": -2.4}}, {"celsius": 160, "barrier_by_ωB97M-V_kJ_per_mol": 118.4, "log10_of_the_rate_per_second_with_1_mol_per_L_of_etchant": {"ωB97M-V": -1.3, "PBE0-D3(BJ)": -2.0, "r²SCAN-D4": -1.9, "LC-ωPBE-D3(BJ)": -2.0, "CCSD(T)": -2.2, "ωB97M-V in C-PCM": -1.3}}], "net_reaction": {"about": "That bond's reaction with the neutral reagent, between separate molecules in the continuum with no explicit water, each at 1 mol/L but for water, which is pure. Against eight measured equilibria, ωB97M-V's net reactions are 28 kJ/mol (109%) too favourable for the four in which HF replaces a borate's OH, and 6 (47%) off on average for the rest.", "smiles": "C[Si](C)(C)O[Si](O)(O)O + O >> C[Si](C)(C)O + O[Si](O)(O)O", "free_energy_at_25_C_kJ_per_mol": {"ωB97M-V": 5.7, "PBE0-D3(BJ)": 6.3, "r²SCAN-D4": 4.5, "LC-ωPBE-D3(BJ)": 8.5, "CCSD(T)": 6.8, "ωB97M-V in C-PCM": 5.8}, "energy_without_thermal_terms_by_ωB97M-V_kJ_per_mol": 23.9}, "starts_in_the_search": 9787, "series": ["Si–OSi(OH)₃, with OH or CH₃ on the centre, in which what changes is the number of CH₃ groups on the centre", "Si(CH₃)₃–OSi(OH)₃ with each etchant"], "structures_ang": {"the separate cluster": ["C 0.528 1.488 2.069", "Si 0.647 0.422 0.548", "C 1.447 1.340 -0.864", "C 1.530 -1.180 0.903", "O -0.928 0.057 0.106", "Si -1.859 -0.747 -0.932", "O -2.754 -1.910 -0.203", "O -0.844 -1.360 -2.069", "O -3.027 0.198 -1.583", "H 0.018 0.955 2.888", "H -0.031 2.415 1.860", "H 1.535 1.771 2.421", "H 0.890 2.262 -1.099", "H 1.481 0.718 -1.773", "H 2.481 1.623 -0.605", "H 1.024 -1.739 1.708", "H 1.561 -1.822 0.007", "H 2.569 -0.990 1.221", "H -2.290 -2.606 0.285", "H -1.220 -1.874 -2.798", "H -2.757 0.979 -2.088"], "the reactants' complex": ["C 2.738 -1.209 1.679", "Si 1.731 -1.139 0.114", "C 0.488 -2.523 0.043", "C 2.801 -1.103 -1.406", "O 0.867 0.319 0.105", "Si 0.222 1.396 1.138", "O -0.962 0.558 1.927", "O 1.327 2.011 2.174", "O -0.348 2.694 0.355", "O -2.943 2.840 -0.525", "O -2.684 -0.990 0.442", "O -0.271 0.662 -2.450", "O -2.683 0.475 -1.633", "H 2.093 -1.170 2.573", "H 3.456 -0.375 1.732", "H 3.308 -2.152 1.719", "H -0.173 -2.414 -0.832", "H -0.137 -2.540 0.950", "H 1.002 -3.496 -0.035", "H 3.491 -0.244 -1.386", "H 2.190 -1.035 -2.321", "H 3.404 -2.025 -1.470", "H -1.424 0.980 2.668", "H 1.876 1.408 2.697", "H -1.283 2.736 0.043", "H -3.137 3.588 -1.114", "H -2.864 1.393 -1.257", "H -3.605 2.890 0.186", "H -2.286 -1.863 0.293", "H -2.059 -0.517 1.042", "H 0.236 0.575 -1.612", "H 0.031 -0.068 -3.013", "H -2.682 -0.169 -0.820", "H -1.721 0.508 -2.006"], "saddle 1": ["C -0.008 -2.333 0.395", "Si -0.183 -0.795 -0.650", "C -1.880 -0.078 -0.918", "C 1.143 -0.345 -1.885", "O 0.291 0.453 0.689", "Si 1.775 0.709 1.430", "O 2.771 -0.509 1.034", "O 1.583 0.773 3.033", "O 2.315 2.087 0.754", "O -1.518 1.831 1.719", "O -0.226 2.526 4.029", "O -0.799 -2.407 -2.275", "O -1.316 -1.158 -4.651", "H 0.192 -2.095 1.450", "H -0.935 -2.925 0.350", "H 0.812 -2.966 0.021", "H -1.805 1.004 -1.110", "H -2.393 -0.545 -1.769", "H -2.503 -0.219 -0.021", "H 1.709 0.548 -1.586", "H 0.683 -0.138 -2.863", "H 1.852 -1.177 -2.018", "H 2.693 -1.370 1.473", "H 0.960 1.424 3.447", "H 3.125 2.499 1.092", "H -0.506 1.036 1.090", "H -1.747 2.600 1.173", "H -1.167 2.192 2.570", "H 0.080 3.441 4.140", "H -0.644 2.290 4.874", "H -0.089 -3.044 -2.447", "H -0.984 -1.984 -3.151", "H -2.265 -1.087 -4.842", "H -1.013 -0.239 -4.577"], "the products' complex": ["C 3.035 0.930 1.299", "Si 1.279 0.559 1.792", "C 1.157 -0.123 3.521", "C 0.167 2.040 1.578", "O -2.010 1.000 -1.013", "Si -2.670 -0.492 -0.822", "O -4.285 -0.451 -0.593", "O -1.882 -1.140 0.473", "O -2.483 -1.330 -2.190", "O 0.251 1.496 -2.500", "O 1.405 -0.644 -1.744", "O -0.105 -2.529 -2.790", "O 0.785 -0.650 0.709", "H 3.463 1.704 1.957", "H 3.667 0.031 1.376", "H 3.085 1.300 0.262", "H 0.119 -0.409 3.759", "H 1.796 -1.013 3.644", "H 1.478 0.633 4.258", "H 0.214 2.424 0.546", "H -0.881 1.782 1.805", "H 0.470 2.853 2.260", "H -4.653 0.056 0.146", "H -2.187 -1.983 0.843", "H -1.623 -1.764 -2.410", "H 0.056 1.537 -3.449", "H -0.621 1.384 -2.052", "H 1.190 -0.658 -0.729", "H 0.982 0.227 -2.108", "H 0.888 -1.403 -2.159", "H -0.007 -3.406 -2.384", "H 0.029 -2.670 -3.742", "H -1.933 1.589 -0.245", "H -0.175 -0.881 0.702"]}, "run_times": ["search by a learned potential (OrbMol-v2) plus a model of solvation (34 atoms): 789 s on 32 vCPUs (AMD EPYC).", "convergence of saddles, with the descents to their ends, by B3LYP-D4 in C-PCM water, in PySCF, 3 runs (34 atoms): 846 to 2,610 s each on 16 vCPUs (AMD EPYC, Intel Xeon).", "relaxation of the lowest candidates by B3LYP-D4 in C-PCM water, in PySCF, 2 runs (34 atoms): 533 to 541 s each on 16 vCPUs (AMD EPYC, Intel Xeon).", "vibrations by B3LYP-D4 in C-PCM water, in PySCF, 3 runs (34 atoms): 781 to 853 s each on 32 vCPUs (AMD EPYC).", "search by a learned potential (OrbMol-v2) plus a model of solvation, 3 runs (13 to 21 atoms): 20 to 310 s each on 16 vCPUs (AMD EPYC, Intel Xeon).", "relaxation of the lowest candidates by B3LYP-D4 in C-PCM water, in PySCF (21 atoms): 327 s on 8 vCPUs (AMD EPYC).", "vibrations by B3LYP-D4 in C-PCM water, in PySCF (21 atoms): 338 s on 16 vCPUs (AMD EPYC).", "relaxation of the lowest candidates by B3LYP-D4 in C-PCM water, in PySCF, 4 runs (3 to 15 atoms): 17 to 107 s each on 4 vCPUs (AMD EPYC).", "vibrations by B3LYP-D4 in C-PCM water, in PySCF, 4 runs (3 to 15 atoms): 7 to 264 s each on 4 vCPUs (AMD EPYC, Intel Xeon).", "search by a learned potential (OrbMol-v2) plus a model of solvation, 2 runs (3 to 9 atoms): 10 to 208 s each on 4 vCPUs (AMD EPYC).", "def2-TZVPD single points in PySCF, in four functionals in SMD water, and in ωB97M-V also in C-PCM and a vacuum, 3 runs (34 atoms): 659 to 854 s each on 8 vCPUs (AMD EPYC).", "def2-TZVPD single points in PySCF, in four functionals in SMD water, and in ωB97M-V also in C-PCM and a vacuum, 5 runs (3 to 21 atoms): 18 to 441 s each on 4 vCPUs (AMD EPYC, Intel Xeon)."]}